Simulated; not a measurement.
{"formula": "NiPdZn2", "space_group": "P4/mmm", "property": "optical response and colour of a metal", "method": {"name": "r²SCAN", "program": "dft", "known_error": "In our tests on 21 metals, its reflectance near 633 nm missed the measured one by 4 percentage points in the median, but by 19 to 28 in copper, TiN and AuAl₂, and in an earlier test by 38 in VN."}, "notes": ["The spectrum is that of independent particles, without local fields or spin–orbit coupling. The free electrons' damping isn't calculated, but taken as 0.1 eV. The transitions between bands are smeared by 0.1 eV, and their lifetimes, which would smooth peaks and dips, are left out.", "A reflectance is a flat surface's at normal incidence, and the colour is that of its mirror reflection in daylight. They and ε are means over polarisations. The film is free-standing and has that mean ε, and the sunlight is AM1.5G. The sphere is far smaller than the wavelength, and a value for a range is a mean over photon energy.", "The lowest plasmon is taken as the first energy at which ε₁ rises through zero with an ε₂ under 2, or under 5 if that zero is sharp. The strongest peak of energy loss can lie far higher. Over 8 eV ε₁ often grazes zero, so the plasmon can be many eV wide, and another zero could have counted. Its energy hasn't been tested against measurement."], "structure": {"cell": {"a": 2.819, "c": 6.42}, "sites": [["Ni", "1a", 0, 0, 0], ["Pd", "1b", 0, 0, 0.5], ["Zn", "2h", 0.5, 0.5, 0.2318]], "relaxed_in": "r²SCAN", "starting_structure": "a calculated one from the Alexandria database"}, "values": {"unscreened_plasma_energy_of_free_electrons_eV": 6.64, "least_unscreened_plasma_energy_over_polarisations_eV": 5.9, "polarisation_of_plasmon_and_onset": "along c", "lowest_plasmon_eV": 12.42, "interband_onset_eV": null, "reflectance_percent": {"450 nm": 46, "550 nm": 57, "633 nm": 60, "650 nm": 60}, "permittivity_at_633_nm": {"ε1": -6.8, "ε2": 15}, "interband_ε2": {"0.5 eV": 22, "0.75 eV": 25, "1 eV": 19, "1.25 eV": 17, "1.5 eV": 16, "2 eV": 14, "3 eV": 9.0, "5 eV": 6.7}, "plasmonic_quality_−ε1/ε2_at_633_nm": 0.46, "colour_CIELAB": {"L*": 80, "a*": 1, "b*": 10, "C*": 10}, "sunlight_absorbed_by_an_opaque_piece_percent": 35, "daylight_through_a_10_nm_film_percent": 34, "width_of_hyperbolic_range_eV": 0.0, "absorption_of_a_small_sphere_in_water_um2_per_um3": {"400 to 700 nm": 23, "700 to 1350 nm": 5.4}, "mean_interband_ε2_from_800_to_2500_nm": 20}, "ground_state": {"method": "r²SCAN", "program": "dft", "energy_above_hull_meV_per_atom": 21, "magnetic_order": "none"}, "notes_on_the_results": {"notes": ["The free electrons' plasma energy is 6.64 eV (5.9 across c and 7.9 along c). The plasmon is given for light polarised along c, where the crystal conducts best. With the transitions between bands, the lowest plasmon lies at 12.42 eV, where that polarisation's ε₁ rises through zero and ε₂, with the free electrons' part, is 1.7.", "Up to 8 eV, the mean ε₂ of the transitions between bands has local peaks of 25 at 0.7 eV and 10 at 4.6 eV. For light polarised along c, the ε₂ of the transitions between bands is already over 1 at 0.3 eV, the lowest energy that is looked at, so no onset is given. A clear window, in which it stays under 1 just above the plasmon, is looked for only where the plasmon lies under 5 eV.", "At 633 nm, depending on the polarisation, it reflects 58% across c and 64% along c, a contrast of 5 points by the unrounded values.", "The absorption of a small sphere of it in water has no strong, clear peak between 0.5 and 5 eV, but rises to 74 μm² per μm³ by 5 eV. The sphere's plasmon needs ε₁ near −3.5 and a small ε₂.", "From 3.35 eV to 4.63 eV, ε₁ is negative for one polarisation and positive for another, and that is the widest of several such stretches. But to count as hyperbolic it has to be larger in size than ε₂ in both, and no such range is 0.05 eV wide. Within that stretch it comes nearest at 3.63 eV, where ε is 2.0 + 6.7i across c and −2.0 + 7.0i along c."]}, "run_times": {"this_property": ["r²SCAN single point with independent-particle optics (4 atoms, 1,152 k-points, 58 bands, k·p interpolation between the k-points): 30 s on 4 vCPUs (AMD EPYC)."]}}